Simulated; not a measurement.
{"formula": "Ba3Lu4O9", "space_group": "R3", "property": "point defect", "of": {"defect": "Mg on Lu's site", "site": ["Lu", "3a", 0, 0, 0.2987]}, "method": {"name": "r²SCAN supercell at one k-point, searched from several starting structures in PBEsol, corrected for its size, and set against HSE06's band edges", "program": "VASP 6.6.1, with our DFT code for the band edges and the permittivity, and pydefect 0.10.1 for the correction", "known_error": "Twenty-four acceptors' levels were 0.26 eV from measured ones on average, and mostly too deep; formation energies were 0.5 eV off for Schottky and Frenkel pairs, nearly all in halides, and a like calculation of neutral oxygen vacancies was 0.8 eV off."}, "notes": ["This Mg has no valence electron left to give once the defect's charge is −1, so at +1 the further holes are on the host's atoms. Only the nearest neighbours are listed, so longer bonds may be left out. An element's sites are numbered in the order in which the structure lists them.", "The remaining notes are on the crystal's structure and ground state.", "The gap in r²SCAN is typically 20 to 30% too narrow, by our tests."], "caution": "Some of these results are doubtful; see the notes after them.", "structure": {"cell": {"a": 5.999, "c": 24.866}, "sites": [["Ba", "3a", 0, 0, 0], ["Ba", "3a", 0, 0, 0.1617], ["Ba", "3a", 0, 0, 0.5829], ["Lu", "3a", 0, 0, 0.2987], ["Lu", "3a", 0, 0, 0.4233], ["Lu", "3a", 0, 0, 0.7373], ["Lu", "3a", 0, 0, 0.8623], ["O", "9b", 0.0009, 0.5412, 0.5808], ["O", "9b", 0.0137, 0.443, 0.0247], ["O", "9b", 0.1134, 0.7646, 0.4683]], "relaxed_in": "r²SCAN", "starting_structure": "a calculated one from the Materials Project"}, "values": {"stable_charges": null, "transition_levels": null, "formation_energy_with_fermi_level_at_valence_band_top_eV": null, "formation_energy_with_fermi_level_in_mid_gap_eV": null}, "ground_state": {"method": "r²SCAN", "program": "our DFT code", "energy_above_hull_meV_per_atom": 0, "magnetic_order": "none"}, "notes_on_the_results": {"notes": ["Charges from +1 to −1 were calculated, in a supercell of 64 atoms whose images lie 10.8 Å apart. There, at one mean-value k-point, away from Γ, VASP relaxed 48 defect structures with PBEsol, and then, with r²SCAN, the best at each charge that the defect held. A relaxation stops, often at its first step in the second functional, once it is predicted to gain under 4 meV more in the first or 8 meV in the second, and that gain is counted. One that runs out of steps may have up to 50 meV left. The size correction (after Kumagai and Oba) uses a static permittivity of 19 to 45 by axis. Each of three sites of Lu had its own search through the charges. The numbers here are for the site Lu1, on which the defect costs least in PBEsol at a charge of −1. Of the four sites that Lu has, only three were calculated.", "The band edges are HSE06's, by our DFT code, 5.0 eV apart. Aligned by the mean electrostatic potential, HSE06's valence-band top lies 0.93 eV below r²SCAN's, and its conduction-band bottom 0.14 eV above r²SCAN's, whose gap is 3.92 eV with the supercell's settings. Unless it is said below, a deep level stays put while those edges move, so its depth changes by that edge's shift.", "The defect's levels aren't settled, since r²SCAN puts Lu's 4f levels so high that they make much of the valence-band top, and would take a hole that belongs elsewhere.", "What follows is what came out all the same, and none of it is settled. As the Fermi level rises through the gap, the defect's charge goes from +1 to −1. (+1/−1) lies 0.64 eV above the valence-band top and 4.36 eV below the conduction-band bottom. It takes more than one electron at once, but there the charge 0 lies 0.02 eV higher with its hole self-trapped (and its self-interaction taken out), so near that a negative U isn't shown.", "At a charge of −1, it has 6 O at 2.09 to 2.21 Å, where Lu had 6 O at 2.17 to 2.25 Å. At a charge of +1, it has 6 O at 2.04 to 2.27 Å, where Lu had 6 O at 2.17 to 2.25 Å, and one O atom has moved 1.1 Å off its site, and two O have formed a bond of 1.55 Å.", "Formation energy, not settled: −0.51 eV with the Fermi level in mid-gap (0.72 eV at the valence-band top and −3.00 eV at the conduction-band bottom), under the conditions of growth that favour the defect most, with chemical potentials, counted from the elements at 0 K, of −4.85 eV for Mg and −8.16 eV for Lu, in equilibrium with O₂ gas at 1000 K and 1 bar, solid BaO from the Materials Project and solid MgO from the Materials Project. Where the energy is below zero, the defect would form until it had moved the Fermi level.", "At a charge of 0 the defect can capture an electron from the conduction-band bottom, which frees 4.38 eV. Its luminescence isn't settled, since its levels aren't, so these numbers are only for information. The atoms then move, by 3.2 amu^½ Å in mass-weighted distance, and give 0.90 eV to phonons, so the emission peaks at 3.48 eV. Of that relaxation, 0.37 eV is the correction for the cell's size, mostly for the ions' polarisation beyond it. The motion and its forces are only those within the cell. By the forces that set off that motion, the phonons' mean energy is 45 meV, and so the Huang–Rhys factor is 20. That makes the band 0.48 eV wide at half its height in the cold, and 0.57 eV at 300 K. The two states' parabolas cross 3.4 eV up, which is the classical barrier to capture without light. Any error in HSE06's gap passes into these energies. This capture is at the level (0/−1), 0.62 eV above the valence-band top and 4.38 eV below the conduction-band bottom. That isn't among the levels above, since the state at a charge of 0 misses being stable by 0.02 eV where it comes nearest. In that state the hole traps itself. 55% of its orbital is on one O, with 21% in all on two more O and 7% on one Lu nearby. The first O's bond to Mg, of 2.09 Å, lengthens by 0.04 Å, its bond to Lu, of 2.16 Å, lengthens by 0.08 Å, and its 4 bonds to Ba, of 2.69 to 2.99 Å, lengthen by 0.08 Å. Farther out, two O at 2.96 to 2.99 Å move most, by 0.16 to 0.19 Å.", "(+1/−1) lies inside r²SCAN's own valence band, and is in the gap only if it really stays put while that edge moves to HSE06's.", "The levels on the other sites are only for information, and are from r²SCAN's energies, counted from HSE06's valence-band top. On Lu4 it costs 0.04 eV more in mid-gap, and has (+1/−1) at 0.66 eV, though that isn't settled. On Lu2 it costs 0.62 eV more in mid-gap, and has (+1/−1) at 0.86 eV, though that isn't settled. On Lu4 and Lu2 the levels aren't settled, since r²SCAN puts Lu's 4f levels so high that they make much of the valence-band top, and would take a hole that belongs elsewhere. So a lower state on another site may have been missed."]}, "run_times": {"this_property": ["Our DFT code, r²SCAN single point (16 atoms, 49 k-points): 20 s on 4 vCPUs (Intel Xeon Platinum 8124M).", "Our DFT code, HSE06 single point with band energies (16 atoms, 25 k-points, bands at 5 k-points): 68 s on 16 vCPUs (AMD EPYC).", "Our DFT code, r²SCAN single point with band energies (16 atoms, 81 k-points, bands at 4 k-points): 38 s on 4 vCPUs (Intel Xeon Platinum 8175M).", "Our DFT code, r²SCAN DFPT Γ-point phonons, permittivity and Born charges with their ground state (16 atoms, 49 k-points, further k-points of its own for the field's response): 44 s on 16 vCPUs (AMD EPYC).", "pydefect, finite-size charge corrections, 69 runs: 2 to 4 s each on 4 vCPUs, summing to 2.7 min.", "Its runs, timed or not, include those on the perfect crystal, and any on an element, but not those behind its hull of competing phases."]}}